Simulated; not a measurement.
{"series": "Guests put into the same voids of amorphous Ta₃₆Si₁₄N₅₀, in which only the guest changes", "guest": "Ta", "host": "amorphous Ta₃₆Si₁₄N₅₀", "what": "One extra Ta atom, put in turn into each cell's roomiest void and the roomiest that lies 4.5 Å or more from that, and the lowest way that was found out of the place in which it comes to rest. That can be the site of a host atom, which it has pushed away. These are single hops, often uphill or with neighbours moving too, and not a path across the film.", "method": "Plane-wave PAW DFT in our DFT code, in neutral cells at the host's own lattice, with a Gaussian smearing of 0.1 eV and no vibrational terms. r²SCAN relaxed the atoms to about 0.025 eV/Å, and ran climbing-image elastic bands to 0.06, at the one k-point (¼, ¼, ¼) and without the program's default test that a top has only one unstable direction. Its energies are single points with a search for lower electronic states, on a shifted 2×2×2 mesh, with a smooth cutoff centred on 510 eV, and are extrapolated to no smearing. PBEsol and RPBE have the same structures, scaled to the host's volume in that functional, with no relaxation or search of their own, so a very low barrier can come out negative. They start from r²SCAN's state, or for a foreign guest from V to Ni afresh, with a moment on it.", "search": "The learned potential PET-MAD-S 1.6 let the guest fall, up to six times, to any lower state that it found within 2 Å or behind a barrier under 0.3 eV. It then pulled it in up to 16 directions until it rested in a well 2 Å or more away, and relaxed up to six of those paths. r²SCAN ran up to four of the lowest. From r²SCAN's start, another learned potential then made bands to up to 32 points around the guest, and r²SCAN ran up to three of the lowest. Where r²SCAN met a lower start, both searches proposed again from there, for up to six rounds in all. r²SCAN's lowest band from the last start that moves the guest 1.8 Å or more is given, with any that ends in a well preferred. In 2 of the voids a like guest's result pointed to a much lower path or site, so its path, or its whole structure with this guest in its place, was tried too, with more rounds from any lower start. ", "definitions": "The solution energy is the cell's with the guest, less the host's and that of an atom of the guest's element. Where the host relaxed to a lower state once the guest was taken out, that state is the reference (host_settled_by_eV). The barrier is the path's top over its start, and the top over the element is the sum of those two. Any settling of the glass along the path counts in its top and end. Where the guest's resting place includes the chief moves of a still lower state, which the same cell reached once a guest was taken out in another run, that one is the reference (host_settled_in_another_run_by_eV). An element's reference is its crystal, relaxed in each functional: body-centred cubic Ta. A rate is (kT/h) exp(−barrier/kT), with that prefactor assumed, for a guest that is already at the start. It ignores the hop back, and so is no rate of diffusion. Neighbours lie within 0.45 Å of the sum of the two covalent radii. Charges and volumes are Bader's, and are null where the program warned of unstable basins at or beside the guest, and for Be, whose charges proved erratic. Moments are Hirshfeld's, and in a host that is otherwise no magnet a small one on the cell alone may be an artefact. atoms_near lists those within 3.6 Å of the guest, by their x, y and z from it in Å. band is at the one k-point, and gives each image's distance of the guest from its start in Å, and its energy in eV. Of the other bands, an unfinished one was usually stopped as too high, so its top is no saddle, and one to no well ends under 0.05 eV below its top. band's_warnings are the program's own codes. estimated_change_at_a_relaxed_volume_eV comes from the pressures and the bulk modulus, and isn't included in any value.", "lab_check": "This missed its check. It rests on three loose measurements of Cu's activation energy, with a mark of 25% on average. The last probably includes the energy of solution, and our mean top over the element is 58% under it. We found no value that we could use for amorphous Ta–N, Ta–Si–N, Ti–Si–N, W–N or a carbide. In 32 scored cases in metallic glasses the same barrier was on average 53% off, and too low in all. So these single hops' barriers and rates shouldn't be taken for those of long-range diffusion. No solution energy was checked.", "known_errors": "Sites differ, so in nitrides and carbides a case's mean solution energy has a standard error of about 0.24 eV (34% of its typical size), and its mean barrier one of 0.23 eV (18%). In other hosts those are 0.16 eV (26%) and 0.18 eV (16%). A missed path leaves a barrier too high, and a missed site leaves a solution energy too high and usually its barrier too low. A settling of the glass that no run exposed counts as binding, and leaves a solution energy too low. The later rounds of the search lowered the first round's top by over 0.1 eV in 161 of 791 voids. In 5% of hops the motion across the top is chiefly the host's, so the barrier of the guest's own step may differ. In 15 cases, a search twice as hard from another seed moved 90 solution energies by a mean of 0.24 eV (31% of their mean size): 22 down and 14 up by over 0.1 eV, and at worst by 2.0. It moved 88 barriers by a mean of 0.29 eV (22% of their mean size): 22 down and 24 up by over 0.1 eV, and at worst by 2.5. It moved those 15 cases' mean barriers by a mean of 0.16 eV (12% of their mean size). Going from the one k-point to the mesh moved 1309 barriers of voids and vacancies by a mean of 0.05 eV (5% of their mean size), and a 3×3×3 mesh then moved 16 voids' barriers by a mean of 0.02 eV (1% of their mean size). VASP's r²SCAN, on the same structures, differed from 23 barriers by a mean of 0.005 eV (0.5% of their mean size). The test of a top's order left 13 voids' barriers unchanged, 12 of them in metallic glasses. Three more, in trial cells of nitrides, gave no comparison, as the repeat found a lower start. No larger cell was tried.", "the_host": {"cells": "3 periodic cells with no surface, chosen from four or five for a low energy and no strong Bragg peak, though so small a cell can be partly ordered or demixed. Learned potentials quenched them from the melt (NEP89, under 1 GPa, at about 500 K/ps; PET-MAD-S 1.6 at about 200 K/ps), with springs to keep hot anions from pairing. The learned PET-MAD-S 1.6 annealed each briefly and kept whichever of 320 or more local disturbances, swaps of unlike atoms among them, lowered it, and r²SCAN relaxed it to about zero stress. Such a glass can still settle further, and a deposited film can be more porous, less pure or crystalline.", "atoms_in_a_cell": {"N": 56, "Si": 16, "Ta": 40}, "in_r²SCAN_without_spin": {"density_g_cm3": 10.23, "one_cell's_rough_bulk_modulus_GPa": 190, "states_at_the_Fermi_level_per_eV_and_atom": 0.2}}, "over_the_voids": {"solution_energy_eV": {"count": 6, "mean": {"r²SCAN": -0.51, "PBEsol": -1.02, "RPBE": -0.32}, "r²SCAN's_range": [0.28], "r²SCAN's_standard_error": 0.33, "methods'_agreement_beyond_0.05_eV": {"on_each_member's_sign": {"agree": 3, "disagree": 3}, "on_each_pair's_order": {"agree": 13, "disagree": 0, "too_close_to_tell": 2}}}, "barrier_eV": {"count": 6, "mean": {"r²SCAN": 2.43, "PBEsol": 2.32, "RPBE": 2.22}, "r²SCAN's_range": [1.77], "r²SCAN's_standard_error": 0.24, "methods'_agreement_beyond_0.05_eV": {"on_each_member's_sign": {"agree": 6, "disagree": 0}, "on_each_pair's_order": {"agree": 11, "disagree": 1, "too_close_to_tell": 3}}}, "top_over_the_element_eV": {"count": 6, "mean": {"r²SCAN": 1.92, "PBEsol": 1.3, "RPBE": 1.9}, "r²SCAN's_range": [2.74], "r²SCAN's_standard_error": 0.25, "methods'_agreement_beyond_0.05_eV": {"on_each_member's_sign": {"agree": 6, "disagree": 0}, "on_each_pair's_order": {"agree": 11, "disagree": 3, "too_close_to_tell": 1}}}}, "voids": [{"cell": 1, "solution_energy_eV": {"PBEsol": -1.84, "RPBE": -1.29}, "end_over_start_eV": {"PBEsol": 2.73, "RPBE": 2.69}, "log10_of_the_hop's_rate_per_s": {"100 °C": {"r²SCAN": -31.1, "PBEsol": -26.5, "RPBE": -25.5, "spread": 5.6}, "400 °C": {"r²SCAN": -11.3, "PBEsol": -8.7, "RPBE": -8.1, "spread": 3.2}}, "in_r²SCAN": {"start's_distance_from_the_void_Å": 0.6, "at_the_start": {"neighbours": {"N": {"count": 6, "shortest_Å": 2.02, "mean_Å": 2.19}, "Si": {"count": 1, "shortest_Å": 2.78, "mean_Å": 2.78}, "Ta": {"count": 7, "shortest_Å": 3.03, "mean_Å": 3.3}}, "charge_e": 2.37, "volume_Å³": 11.6, "moment_μB": 0.0}, "host_atoms_displaced_over_1_Å_at_the_start": {"N": 3, "Si": 3, "Ta": 1}, "rise_in_the_cell's_pressure_on_insertion_GPa": -0.42, "estimated_change_at_a_relaxed_volume_eV": {"solution_energy": 0.01, "barrier": -0.02}, "at_the_top": {"neighbours": {"N": {"count": 6, "shortest_Å": 1.94, "mean_Å": 2.24}, "Si": {"count": 2, "shortest_Å": 2.69, "mean_Å": 2.86}, "Ta": {"count": 5, "shortest_Å": 2.76, "mean_Å": 3.18}}, "charge_e": 2.29, "volume_Å³": 11.7, "moment_μB": 0.0}, "moving_most_across_the_top": "N, 5.2 Å from the guest", "at_the_end": {"neighbours": {"N": {"count": 6, "shortest_Å": 1.94, "mean_Å": 2.24}, "Si": {"count": 2, "shortest_Å": 2.82, "mean_Å": 2.83}, "Ta": {"count": 5, "shortest_Å": 2.8, "mean_Å": 3.17}}, "charge_e": 2.34, "volume_Å³": 11.6, "moment_μB": 0.0}, "jump_Å": 3.42, "neighbours_left_behind": 12, "other_atoms_that_moved_over_1_Å": ["Si 1.5", "N 1.0"], "band": [[0.0, 0.0], [0.1, 0.38], [0.4, 0.34], [0.8, 0.64], [1.3, 1.16], [1.8, 1.65], [2.1, 1.9], [2.5, 2.24], [2.8, 2.66], [3.2, 3.22], [3.4, 3.1]], "other_bands'_tops_eV": ["3.27", "3.27", "3.29"], "moved_with_spin": false, "rise_in_the_cell's_pressure_from_start_to_top_GPa": 0.81}}, {"cell": 1, "solution_energy_eV": {"r²SCAN": -1.22, "PBEsol": -1.58, "RPBE": -0.93}, "barrier_eV": {"r²SCAN": 2.38, "PBEsol": 2.4, "RPBE": 2.28}, "top_over_the_element_eV": {"PBEsol": 0.81, "RPBE": 1.35}, "end_over_start_eV": {"PBEsol": 2.45, "RPBE": 2.03}, "log10_of_the_hop's_rate_per_s": {"100 °C": {"r²SCAN": -19.2, "PBEsol": -19.5, "RPBE": -17.9, "spread": 1.6}, "400 °C": {"r²SCAN": -4.7, "PBEsol": -4.8, "RPBE": -3.9, "spread": 0.9}}, "in_r²SCAN": {"start's_distance_from_the_void_Å": 1.0, "at_the_start": {"neighbours": {"N": {"count": 6, "shortest_Å": 1.94, "mean_Å": 2.19}, "Si": {"count": 2, "shortest_Å": 2.88, "mean_Å": 2.95}, "Ta": {"count": 7, "shortest_Å": 2.98, "mean_Å": 3.48}}, "charge_e": 2.52, "volume_Å³": 10.9, "moment_μB": 0.0}, "host_atoms_displaced_over_1_Å_at_the_start": {"N": 1, "Ta": 2}, "rise_in_the_cell's_pressure_on_insertion_GPa": 0.6, "estimated_change_at_a_relaxed_volume_eV": {"solution_energy": -0.03, "barrier": 0.01}, "at_the_top": {"neighbours": {"N": {"count": 6, "shortest_Å": 1.97, "mean_Å": 2.23}, "Si": {"count": 1, "shortest_Å": 2.66, "mean_Å": 2.66}, "Ta": {"count": 8, "shortest_Å": 2.76, "mean_Å": 3.26}}, "charge_e": 2.14, "volume_Å³": 10.9, "moment_μB": 0.0}, "moving_most_across_the_top": "N, 5.1 Å from the guest", "at_the_end": {"neighbours": {"N": {"count": 4, "shortest_Å": 1.97, "mean_Å": 2.02}, "Si": {"count": 1, "shortest_Å": 2.98, "mean_Å": 2.98}, "Ta": {"count": 7, "shortest_Å": 2.72, "mean_Å": 3.14}}, "charge_e": 1.89, "volume_Å³": 12.4, "moment_μB": 0.0}, "jump_Å": 2.11, "neighbours_left_behind": 7, "other_atoms_that_moved_over_1_Å": ["Ta 1.6", "Ta 1.1"], "band": [[0.0, 0.0], [0.2, 0.53], [0.5, 1.68], [1.0, 1.9], [1.1, 1.96], [1.4, 2.19], [1.8, 2.38], [1.9, 2.22], [1.9, 2.03], [2.0, 2.24], [2.1, 2.17]], "band's_warnings": ["neb_end_point"], "other_bands'_tops_eV": ["2.88", "2.96", "2.92 (unfinished)", "2.95 (unfinished)"], "moved_with_spin": false, "rise_in_the_cell's_pressure_from_start_to_top_GPa": -0.23}}, {"cell": 2, "barrier_eV": {"r²SCAN": 1.77, "PBEsol": 1.51, "RPBE": 1.61}, "end_over_start_eV": {"r²SCAN": 1.49, "PBEsol": 1.23, "RPBE": 1.35}, "log10_of_the_hop's_rate_per_s": {"100 °C": {"r²SCAN": -11.1, "PBEsol": -7.4, "RPBE": -8.9, "spread": 3.7}, "400 °C": {"r²SCAN": -0.1, "PBEsol": 1.9, "RPBE": 1.1, "spread": 2.0}}, "host_settled_in_another_run_by_eV": {"r²SCAN": 0.96}, "in_r²SCAN": {"start's_distance_from_the_void_Å": 2.1, "at_the_start": {"neighbours": {"N": {"count": 5, "shortest_Å": 2.02, "mean_Å": 2.24}, "Ta": {"count": 7, "shortest_Å": 2.81, "mean_Å": 3.04}}, "charge_e": 1.75, "volume_Å³": 13.3, "moment_μB": 0.0}, "host_atoms_displaced_over_1_Å_at_the_start": {"Si": 2, "Ta": 1}, "rise_in_the_cell's_pressure_on_insertion_GPa": 0.77, "estimated_change_at_a_relaxed_volume_eV": {"solution_energy": -0.03, "barrier": 0.0}, "at_the_top": {"neighbours": {"N": {"count": 4, "shortest_Å": 2.01, "mean_Å": 2.16}, "Si": {"count": 1, "shortest_Å": 2.68, "mean_Å": 2.68}, "Ta": {"count": 7, "shortest_Å": 2.81, "mean_Å": 3.28}}, "charge_e": 1.84, "volume_Å³": 13.6, "moment_μB": 0.0}, "moving_most_across_the_top": "the guest", "at_the_end": {"neighbours": {"N": {"count": 5, "shortest_Å": 2.0, "mean_Å": 2.2}, "Si": {"count": 2, "shortest_Å": 2.64, "mean_Å": 2.93}, "Ta": {"count": 6, "shortest_Å": 2.93, "mean_Å": 3.21}}, "charge_e": null, "moment_μB": 0.0}, "jump_Å": 2.08, "neighbours_left_behind": 6, "other_atoms_that_moved_over_1_Å": ["N 1.1"], "band": [[0.0, 0.0], [0.1, 0.18], [0.3, 0.9], [0.8, 0.9], [1.0, 0.42], [1.1, 0.44], [1.1, 0.49], [1.3, 1.34], [1.5, 1.58], [1.8, 1.69], [2.1, 1.45]], "other_bands'_tops_eV": ["1.88 (unfinished)", "3.14 (unfinished)"], "moved_with_spin": false, "rise_in_the_cell's_pressure_from_start_to_top_GPa": -0.02}}, {"cell": 2, "doubts": ["Some of these results are doubtful; see the notes after them."], "solution_energy_eV": {"r²SCAN": -0.15, "PBEsol": -0.63, "RPBE": 0.11}, "barrier_eV": {"r²SCAN": 2.89, "PBEsol": 2.63, "RPBE": 2.4}, "top_over_the_element_eV": {"r²SCAN": 2.74, "PBEsol": 2.0, "RPBE": 2.52}, "end_over_start_eV": {"r²SCAN": 2.26, "PBEsol": 2.12, "RPBE": 1.82}, "log10_of_the_hop's_rate_per_s": {"100 °C": {"r²SCAN": -26.1, "PBEsol": -22.7, "RPBE": -19.6, "spread": 6.5}, "400 °C": {"r²SCAN": -8.5, "PBEsol": -6.6, "RPBE": -4.9, "spread": 3.6}}, "host_settled_by_eV": {"r²SCAN": 1.14}, "in_r²SCAN": {"start's_distance_from_the_void_Å": 0.4, "at_the_start": {"neighbours": {"N": {"count": 6, "shortest_Å": 2.08, "mean_Å": 2.23}, "Si": {"count": 1, "shortest_Å": 2.94, "mean_Å": 2.94}, "Ta": {"count": 7, "shortest_Å": 2.7, "mean_Å": 3.1}}, "charge_e": 1.86, "volume_Å³": 12.2, "moment_μB": 0.0}, "host_atoms_displaced_over_1_Å_at_the_start": {"N": 2}, "rise_in_the_cell's_pressure_on_insertion_GPa": 0.75, "estimated_change_at_a_relaxed_volume_eV": {"solution_energy": 0.0, "barrier": -0.05}, "at_the_top": {"neighbours": {"N": {"count": 4, "shortest_Å": 2.0, "mean_Å": 2.15}, "Si": {"count": 2, "shortest_Å": 2.46, "mean_Å": 2.79}, "Ta": {"count": 5, "shortest_Å": 2.72, "mean_Å": 3.04}}, "charge_e": 1.63, "volume_Å³": 13.2, "moment_μB": 0.2, "cell's_moment_μB": 1.0}, "moving_most_across_the_top": "the guest", "at_the_end": {"neighbours": {"N": {"count": 4, "shortest_Å": 1.95, "mean_Å": 2.17}, "Si": {"count": 1, "shortest_Å": 2.35, "mean_Å": 2.35}, "Ta": {"count": 7, "shortest_Å": 2.77, "mean_Å": 3.07}}, "charge_e": 1.6, "volume_Å³": 12.6, "moment_μB": 0.0, "cell's_moment_μB": 0.3}, "jump_Å": 2.58, "neighbours_left_behind": 9, "other_atoms_that_moved_over_1_Å": ["Si 1.7"], "band": [[0.0, 0.0], [0.0, 0.91], [0.2, 0.98], [0.7, 1.9], [1.5, 2.91], [2.1, 2.55], [2.6, 2.24]], "other_bands'_tops_eV": ["3.11", "3.15", "4.13 (unfinished)", "4.40 (unfinished)", "4.94 (unfinished)"], "moved_with_spin": false, "rise_in_the_cell's_pressure_from_start_to_top_GPa": 1.21}, "notes_on_the_results": {"doubts": ["The host settled by 1.1 eV around this guest, so its cell is no longer quite the one that other guests met."]}}, {"cell": 3, "solution_energy_eV": {"r²SCAN": -0.01, "PBEsol": -0.66, "RPBE": 0.11}, "end_over_start_eV": {"r²SCAN": 1.81, "PBEsol": 2.35, "RPBE": 1.65}, "log10_of_the_hop's_rate_per_s": {"100 °C": {"r²SCAN": -21.0, "PBEsol": -25.8, "RPBE": -17.7, "spread": 8.1}, "400 °C": {"r²SCAN": -5.6, "PBEsol": -8.3, "RPBE": -3.8, "spread": 4.5}}, "in_r²SCAN": {"start's_distance_from_the_void_Å": 1.6, "at_the_start": {"neighbours": {"N": {"count": 4, "shortest_Å": 1.97, "mean_Å": 2.07}, "Si": {"count": 1, "shortest_Å": 2.75, "mean_Å": 2.75}, "Ta": {"count": 8, "shortest_Å": 2.82, "mean_Å": 3.11}}, "charge_e": 1.72, "volume_Å³": 13.6, "moment_μB": 0.0}, "host_atoms_displaced_over_1_Å_at_the_start": {"Ta": 1}, "rise_in_the_cell's_pressure_on_insertion_GPa": 0.48, "estimated_change_at_a_relaxed_volume_eV": {"solution_energy": -0.01, "barrier": -0.13}, "at_the_top": {"neighbours": {"N": {"count": 3, "shortest_Å": 2.11, "mean_Å": 2.33}, "Si": {"count": 3, "shortest_Å": 2.38, "mean_Å": 2.52}, "Ta": {"count": 7, "shortest_Å": 2.58, "mean_Å": 3.26}}, "charge_e": 1.12, "volume_Å³": 15.7, "moment_μB": 0.0}, "moving_most_across_the_top": "the guest", "at_the_end": {"neighbours": {"N": {"count": 2, "shortest_Å": 2.0, "mean_Å": 2.12}, "Si": {"count": 3, "shortest_Å": 2.32, "mean_Å": 2.48}, "Ta": {"count": 5, "shortest_Å": 2.63, "mean_Å": 2.95}}, "charge_e": 0.99, "volume_Å³": 15.3, "moment_μB": 0.0}, "jump_Å": 4.26, "neighbours_left_behind": 13, "other_atoms_that_moved_over_1_Å": [], "band": [[0.0, 0.0], [0.3, 0.16], [0.9, 1.01], [1.6, 0.86], [1.8, 0.92], [1.8, 0.56], [2.3, 1.3], [2.9, 1.76], [3.5, 2.59], [4.2, 1.94], [4.3, 1.81]], "other_bands'_tops_eV": ["5.96", "1.27 (to no well)", "1.40 (to no well)", "2.89 (unfinished)", "3.57 (unfinished)"], "proposed_paths_that_gave_no_band": 2, "moved_with_spin": false, "rise_in_the_cell's_pressure_from_start_to_top_GPa": 1.84}}, {"cell": 3, "doubts": ["Some of these results are doubtful; see the notes after them."], "solution_energy_eV": {"r²SCAN": -0.2, "PBEsol": -0.95, "RPBE": -0.23}, "barrier_eV": {"r²SCAN": 1.79, "PBEsol": 1.58, "RPBE": 1.92}, "top_over_the_element_eV": {"r²SCAN": 1.59, "PBEsol": 0.63, "RPBE": 1.68}, "end_over_start_eV": {"r²SCAN": 1.66, "PBEsol": 1.44, "RPBE": 1.79}, "log10_of_the_hop's_rate_per_s": {"100 °C": {"r²SCAN": -11.3, "PBEsol": -8.4, "RPBE": -13.0, "spread": 4.6}, "400 °C": {"r²SCAN": -0.3, "PBEsol": 1.3, "RPBE": -1.2, "spread": 2.5}}, "host_settled_in_another_run_by_eV": {"r²SCAN": 0.12}, "in_r²SCAN": {"start's_distance_from_the_void_Å": 1.5, "at_the_start": {"neighbours": {"N": {"count": 5, "shortest_Å": 2.01, "mean_Å": 2.17}, "Si": {"count": 2, "shortest_Å": 2.6, "mean_Å": 2.74}, "Ta": {"count": 6, "shortest_Å": 2.8, "mean_Å": 3.14}}, "charge_e": 1.89, "volume_Å³": 12.3, "moment_μB": 0.0}, "host_atoms_displaced_over_1_Å_at_the_start": {"N": 4}, "rise_in_the_cell's_pressure_on_insertion_GPa": 0.1, "estimated_change_at_a_relaxed_volume_eV": {"solution_energy": 0.0, "barrier": 0.02}, "at_the_top": {"neighbours": {"N": {"count": 5, "shortest_Å": 2.06, "mean_Å": 2.21}, "Si": {"count": 2, "shortest_Å": 2.67, "mean_Å": 2.77}, "Ta": {"count": 6, "shortest_Å": 2.59, "mean_Å": 3.22}}, "charge_e": 1.55, "volume_Å³": 13.6, "moment_μB": 0.0, "atoms_near": "N 0.13 2.03 0.36; N 1.90 0.21 -1.04; N -1.78 -0.22 1.30; N -0.20 -2.09 0.91; N -0.37 -1.43 -1.77; Ta -2.04 -1.57 -0.29; Si 1.13 -0.64 -2.33; Ta -0.12 -0.88 2.63; Si 1.11 1.97 1.78; Ta 2.75 -0.54 0.85; N -2.67 -0.11 -1.62; N 0.12 1.14 2.94; Ta 0.48 3.04 -1.39; N 1.89 -1.50 2.55; N 2.74 1.61 1.50"}, "moving_most_across_the_top": "N, 6.1 Å from the guest", "at_the_end": {"neighbours": {"N": {"count": 5, "shortest_Å": 2.06, "mean_Å": 2.21}, "Si": {"count": 2, "shortest_Å": 2.66, "mean_Å": 2.76}, "Ta": {"count": 6, "shortest_Å": 2.59, "mean_Å": 3.22}}, "charge_e": 1.55, "volume_Å³": 13.7, "moment_μB": 0.0}, "jump_Å": 2.31, "neighbours_left_behind": 7, "other_atoms_that_moved_over_1_Å": [], "band": [[0.0, 0.0], [0.2, 0.15], [0.1, 0.14], [0.0, 0.14], [0.1, 0.13], [0.5, 0.28], [1.4, 1.28], [1.7, 1.3], [2.2, 1.4], [2.3, 1.82], [2.3, 1.73]], "other_bands'_tops_eV": ["3.28", "2.70 (unfinished)", "2.97 (unfinished)"], "proposed_paths_that_gave_no_band": 1, "moved_with_spin": false, "rise_in_the_cell's_pressure_from_start_to_top_GPa": -1.11}, "notes_on_the_results": {"doubts": ["The motion across the top is chiefly that of other atoms, so the barrier of the hopping atom's own step may differ."]}}], "run_times": ["a search for paths on the learned potential PET-MAD-S 1.6 (113 atoms): 5,366 s on 16 vCPUs (AMD EPYC).", "r²SCAN relaxations and elastic bands in our DFT code, for a guest in a void, 8 runs (113 atoms): 1,120 to 7,241 s each on 16 vCPUs (AMD EPYC, AMD EPYC 9755, Intel Xeon).", "searches for saddles and their ends with a learned potential, and not DFT, 8 runs (113 atoms): 31 to 188 s each on one shared H100.", "r²SCAN relaxations and elastic bands in our DFT code, for a guest in a void, 10 runs (113 atoms): 14 to 114 s each on one H100.", "a search for paths on the learned potential PET-MAD-S 1.6, 3 runs (113 atoms): 1,829 to 2,005 s each on 4 vCPUs (AMD EPYC).", "searches for lower electronic states, and single points in r²SCAN, PBEsol and RPBE, in our DFT code, 4 runs (112 to 113 atoms): 43 to 134 s each on one H100.", "searches for lower electronic states, and single points in r²SCAN, PBEsol and RPBE, in our DFT code, 4 runs (112 to 113 atoms): 3,041 to 8,674 s each on 16 vCPUs (Intel Xeon).", "r²SCAN relaxation of an element's crystal in our DFT code (1 atoms): 11 s on 8 vCPUs (AMD EPYC).", "PBEsol relaxation of an element's crystal in our DFT code (1 atoms): 8 s on 8 vCPUs (AMD EPYC).", "RPBE relaxation of an element's crystal in our DFT code (1 atoms): 9 s on 8 vCPUs (AMD EPYC).", "searches for lower electronic states, and single points in r²SCAN, PBEsol and RPBE, in our DFT code, 2 runs (112 atoms): 42 to 57 s each on one H200."]}